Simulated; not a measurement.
{"material": "amorphous SiO₂/largely crystalline HfO₂ with an oxide layer of 75% Tc and 25% Na", "family": "dipole layers between amorphous silica and largely crystalline hafnia", "design": {"dopant": "Na", "codopant": "Tc", "share": 75}, "added_cations_1e14_per_cm2": {"Na": 1.81, "Tc": 5.44}, "method": "Learned potentials made this structure. NEP89 quenched the two films, and PET-MAD relaxed them, and then, with every mass set to 25 u, melted the middle of the stack at 5000 K, held it at 3200 K for 4.5 ps, cooled it to 1400 K in 9 ps and then to 100 K, and relaxed it. r²SCAN at 500 eV (PAW, Γ point, dipole correction) then relaxed it for up to 12 steps, towards 0.12 eV/Å. Atoms tagged 0 stayed where the potentials put them, and those tagged 2 moved as one body. The undoped stacks' and crystalline oxides' values were calculated beforehand in the DFT code, with the same PAW files. A threshold shift is the vacuum step of a blank, which is the same stack with a layer of HfO₂, less this stack's. In trials with Tc alone, no chain of bonds joined the silica to the hafnia in 8 of 11 cells. The shift of such a cell is that of two separate faces with the oxide between them, and not of a bonded gate stack.", "check_against_measurements": "This method missed its check: for six elements, differences between mean shifts were 0.32 V off, where 0.25 was allowed and predicting no change gives 0.44. That supports a large change's direction, and not its size. The other quantities are unchecked. No measured shift was compared for Na. No measured shift was compared for Tc.", "limits": "There is no silicon channel, gate metal or fixed charge, and the layer was put at the interface by hand. The potentials have no explicit long-range electrostatics. PET-MAD's energies favour large dipoles more than r²SCAN's do, so it probably exaggerates differences between layers. The slab's free faces can set its gap. The melt's height is fixed by an assumed volume for each oxide, which the added thickness mostly repeats.", "note": "This is one small glass. Its step scatters from glass to glass by 0.6 to 1.2 V, depending on the layer, so only the mean of many is a prediction. A state's shares are as the DFT code divides it among the atoms, and another division would give other shares.", "zero_of_the_shifts": "The blank only adds HfO₂ to HfO₂, which should shift nothing, yet its vacuum step lies 0.26 ± 0.05 V from that of the stack with no layer, for an unknown cause. So the zero of these shifts is unsure by about that much, and those from the blank were mostly more negative than the measured ones.", "r2SCAN": {"vacuum_step_hafnia_less_silica_eV": 0.057, "slab_gap_eV": 0.923, "highest_filled_state_shares": {"Si": 0.0, "O": 0.95, "Hf": 0.04, "Tc": 0.0, "Na": 0.0}, "lowest_empty_state_shares": {"Si": 0.0, "O": 0.45, "Hf": 0.03, "Tc": 0.52, "Na": 0.0}, "threshold_shift_V": -0.678, "largest_force_left_eV_per_angstrom": 0.117, "dopants": {"Na": {"effective_coordination_number": 4.41, "oxygen_bond_angstrom": 2.409, "share_of_its_oxygens_on_Si": 0.4, "share_of_its_oxygens_on_Hf": 0.4}, "Tc": {"effective_coordination_number": 4.3, "oxygen_bond_angstrom": 1.753, "share_of_its_oxygens_on_Si": 0.0, "share_of_its_oxygens_on_Hf": 0.64}}, "Si_O_Si_bridges": 47, "oxygens_on_one_Si": 2, "O_O_bonds": 0}, "structure_from_the_learned_potentials": {"cell_angstrom": [10.5, 10.5, 32.0], "elements": "Si O O Si Si O O O O Si O O O Si O Si O Si O O O O Si O Si Si Si Si O O Si O O O Si Si Si Si O O O O Si O O O Si O O O O O O O O Si O O O O O O O O O Si O Si O Si O Si O O O Hf O O Hf O Hf Hf Hf O O Hf Hf O Hf O O O Hf O Hf O O O O O Hf Hf O O Hf O Hf O O O O O O Hf Hf O O Hf O O O O O Hf O Hf O O O Hf O Hf O O O Hf Hf O O Hf O O O O Tc Tc O O O Tc Tc O O O O Tc O O Na O Tc O O O O O O O O O O O Na O", "tags": "011110101110101011011100011100110011010010000101001111111101111000100001212211212121211222211211112122212211112111122122121122222212211212112121111111111111111111111111111111", "positions_angstrom": [[6.169, 8.598, 8.802], [2.168, 0.711, 13.526], [9.543, 3.065, 10.166], [10.036, 9.82, 11.143], [9.088, 5.695, 13.745], [3.147, 6.063, 7.043], [2.939, 5.162, 11.27], [7.966, 6.501, 6.299], [5.264, 8.283, 10.118], [7.862, 8.076, 12.351], [10.454, 6.57, 13.918], [3.481, 0.656, 8.462], [9.278, 4.533, 12.576], [1.668, 5.991, 7.733], [6.382, 8.759, 12.445], [1.436, 3.488, 6.434], [1.062, 10.014, 11.645], [2.031, 2.266, 12.996], [7.749, 8.847, 8.993], [2.098, 3.372, 14.183], [5.054, 1.361, 10.45], [1.534, 7.146, 11.875], [9.06, 3.06, 6.779], [9.16, 4.525, 7.424], [2.323, 1.757, 8.65], [10.226, 3.813, 11.446], [4.391, 5.173, 11.975], [1.704, 6.032, 10.711], [2.502, 4.258, 5.42], [5.231, 5.897, 5.643], [8.808, 7.848, 9.664], [8.0, 6.891, 13.444], [0.892, 1.212, 9.172], [1.892, 6.64, 9.212], [4.995, 8.294, 11.713], [1.416, 7.068, 13.503], [6.396, 6.218, 6.786], [2.228, 9.762, 12.751], [6.425, 4.864, 7.724], [9.197, 1.808, 7.813], [5.669, 10.238, 19.096], [5.918, 7.503, 7.642], [6.14, 3.351, 7.147], [2.119, 2.193, 7.098], [5.834, 2.175, 8.216], [3.037, 2.871, 9.624], [3.899, 4.96, 6.07], [3.685, 9.207, 12.176], [10.445, 3.09, 5.839], [4.702, 3.563, 6.398], [2.437, 6.068, 14.259], [3.392, 2.396, 12.156], [0.446, 5.057, 10.714], [8.239, 10.169, 15.479], [4.854, 6.707, 12.078], [4.179, 2.691, 10.798], [5.12, 4.018, 11.07], [9.333, 0.554, 10.35], [7.493, 2.953, 6.264], [4.4, 4.622, 13.523], [8.06, 7.243, 10.962], [10.152, 8.609, 10.074], [9.738, 1.39, 14.047], [9.209, 6.753, 8.63], [0.376, 6.528, 6.812], [5.028, 0.92, 8.881], [9.03, 9.253, 12.349], [9.854, 1.72, 9.295], [5.696, 10.062, 8.381], [9.309, 6.097, 7.182], [1.32, 4.409, 7.793], [3.099, 4.602, 14.538], [7.266, 10.197, 24.762], [1.145, 8.115, 16.648], [2.013, 2.462, 26.527], [5.517, 3.833, 25.052], [10.469, 0.418, 21.932], [4.921, 4.416, 18.948], [3.768, 6.417, 26.155], [6.827, 3.833, 20.775], [2.016, 3.832, 25.054], [7.156, 7.405, 22.466], [9.016, 9.084, 25.055], [7.617, 0.866, 21.366], [5.519, 5.272, 26.578], [8.982, 9.847, 21.114], [0.032, 7.24, 22.468], [7.265, 7.672, 24.57], [0.268, 6.418, 26.155], [0.264, 7.67, 24.57], [9.016, 7.713, 26.528], [0.551, 5.549, 21.095], [3.903, 7.762, 22.478], [5.518, 0.022, 26.578], [8.737, 4.228, 16.96], [0.134, 8.529, 20.914], [9.032, 3.184, 22.873], [3.282, 6.705, 20.699], [2.013, 7.712, 26.53], [3.808, 8.701, 16.994], [2.015, 9.082, 25.056], [7.268, 6.418, 26.154], [3.761, 7.67, 24.571], [6.757, 2.301, 18.576], [0.266, 1.169, 26.152], [0.266, 10.196, 24.764], [5.672, 10.344, 21.314], [6.53, 6.38, 19.861], [1.949, 8.802, 22.89], [10.422, 5.082, 17.456], [0.262, 2.42, 24.568], [8.606, 4.996, 15.091], [1.435, 2.939, 18.088], [0.387, 2.328, 22.374], [0.096, 4.342, 19.328], [9.016, 0.022, 26.578], [3.76, 2.42, 24.569], [3.15, 3.993, 17.941], [0.268, 4.948, 24.765], [2.017, 0.021, 26.579], [4.77, 1.603, 20.646], [5.514, 2.463, 26.524], [1.937, 3.651, 22.812], [7.147, 2.516, 22.465], [2.019, 5.27, 26.58], [3.767, 1.169, 26.153], [9.014, 2.463, 26.524], [3.767, 4.947, 24.765], [5.514, 7.713, 26.526], [9.017, 3.834, 25.052], [2.146, 4.634, 19.639], [7.267, 1.17, 26.151], [3.766, 10.196, 24.765], [5.567, 8.94, 22.963], [6.859, 4.855, 17.413], [5.516, 9.084, 25.054], [1.804, 9.934, 21.197], [7.262, 2.422, 24.568], [2.117, 6.3, 22.848], [3.975, 2.32, 22.371], [9.018, 5.272, 26.578], [7.211, 8.799, 20.96], [7.267, 4.949, 24.762], [5.425, 6.48, 22.37], [8.196, 1.211, 14.743], [5.504, 1.224, 18.198], [1.594, 0.687, 19.432], [7.022, 1.275, 13.533], [2.304, 1.164, 22.162], [2.494, 7.893, 17.668], [6.641, 4.804, 19.326], [0.074, 2.704, 20.446], [2.149, 8.605, 19.2], [5.546, 3.614, 23.008], [8.806, 6.309, 22.348], [0.269, 1.305, 18.442], [7.902, 2.549, 15.877], [5.804, 0.771, 16.606], [0.02, 9.566, 15.259], [9.576, 0.223, 19.214], [2.472, 5.295, 21.368], [8.542, 4.704, 19.133], [5.541, 1.081, 22.92], [8.996, 8.812, 22.933], [3.962, 2.082, 18.016], [0.749, 2.71, 12.094], [2.861, 6.181, 17.788], [9.532, 2.602, 18.039], [1.698, 8.648, 13.856], [0.51, 0.585, 16.933], [3.832, 4.24, 21.392], [3.664, 4.342, 16.008], [6.042, 4.242, 15.305], [3.816, 9.384, 21.176]]}, "structure_after_r2SCAN": {"cell_angstrom": [10.5, 10.5, 32.0], "elements": "Si O O Si Si O O O O Si O O O Si O Si O Si O O O O Si O Si Si Si Si O O Si O O O Si Si Si Si O O O O Si O O O Si O O O O O O O O Si O O O O O O O O O Si O Si O Si O Si O O O Hf O O Hf O Hf Hf Hf O O Hf Hf O Hf O O O Hf O Hf O O O O O Hf Hf O O Hf O Hf O O O O O O Hf Hf O O Hf O O O O O Hf O Hf O O O Hf O Hf O O O Hf Hf O O Hf O O O O Tc Tc O O O Tc Tc O O O O Tc O O Na O Tc O O O O O O O O O O O Na O", "tags": "011110101110101011011100011100110011010010000101001111111101111000100001212211212121211222211211112122212211112111122122121122222212211212112121111111111111111111111111111111", "positions_angstrom": [[6.169, 8.598, 8.802], [2.174, 0.733, 13.512], [9.555, 3.07, 10.157], [10.038, 9.824, 11.141], [9.096, 5.713, 13.722], [3.147, 6.063, 7.043], [2.936, 5.162, 11.264], [7.966, 6.501, 6.299], [5.261, 8.289, 10.112], [7.861, 8.08, 12.339], [10.466, 6.58, 13.869], [3.481, 0.656, 8.462], [9.263, 4.543, 12.558], [1.668, 5.991, 7.733], [6.384, 8.764, 12.428], [1.436, 3.488, 6.434], [1.062, 10.026, 11.641], [2.041, 2.291, 12.996], [7.749, 8.847, 8.993], [2.128, 3.396, 14.183], [5.052, 1.366, 10.445], [1.557, 7.171, 11.859], [9.06, 3.06, 6.779], [9.16, 4.525, 7.424], [2.323, 1.757, 8.65], [10.224, 3.827, 11.44], [4.395, 5.184, 11.952], [1.706, 6.042, 10.712], [2.502, 4.258, 5.42], [5.231, 5.897, 5.643], [8.811, 7.852, 9.661], [7.997, 6.9, 13.43], [0.892, 1.212, 9.172], [1.892, 6.64, 9.212], [4.993, 8.307, 11.708], [1.429, 7.089, 13.486], [6.396, 6.218, 6.786], [2.231, 9.781, 12.75], [6.425, 4.864, 7.724], [9.197, 1.808, 7.813], [5.746, 10.361, 19.084], [5.918, 7.503, 7.642], [6.14, 3.351, 7.147], [2.119, 2.193, 7.098], [5.834, 2.175, 8.216], [3.043, 2.876, 9.609], [3.899, 4.96, 6.07], [3.685, 9.221, 12.165], [10.445, 3.09, 5.839], [4.702, 3.563, 6.398], [2.456, 6.093, 14.234], [3.394, 2.413, 12.142], [0.443, 5.077, 10.716], [8.293, 10.215, 15.565], [4.854, 6.719, 12.055], [4.182, 2.7, 10.789], [5.121, 4.03, 11.04], [9.332, 0.556, 10.347], [7.493, 2.953, 6.264], [4.419, 4.638, 13.497], [8.064, 7.243, 10.954], [10.154, 8.62, 10.063], [9.735, 1.39, 14.008], [9.209, 6.753, 8.63], [0.376, 6.528, 6.812], [5.028, 0.92, 8.881], [9.03, 9.252, 12.335], [9.854, 1.72, 9.295], [5.696, 10.062, 8.381], [9.309, 6.097, 7.182], [1.32, 4.409, 7.793], [3.129, 4.632, 14.523], [7.361, 10.346, 24.754], [1.158, 8.107, 16.655], [2.107, 2.61, 26.52], [5.611, 3.981, 25.044], [10.548, 0.58, 21.94], [5.022, 4.552, 18.909], [3.863, 6.565, 26.147], [6.935, 4.008, 20.761], [2.111, 3.98, 25.047], [7.258, 7.569, 22.462], [9.11, 9.232, 25.047], [7.705, 1.02, 21.343], [5.614, 5.42, 26.57], [9.073, 10.002, 21.103], [0.135, 7.408, 22.454], [7.36, 7.82, 24.563], [0.363, 6.567, 26.147], [0.358, 7.819, 24.562], [9.111, 7.861, 26.52], [0.627, 5.722, 21.059], [4.007, 7.911, 22.474], [5.613, 0.17, 26.57], [8.833, 4.297, 16.966], [0.247, 8.704, 20.896], [9.125, 3.336, 22.863], [3.358, 6.839, 20.743], [2.108, 7.86, 26.522], [3.814, 8.831, 16.831], [2.11, 9.231, 25.048], [7.363, 6.566, 26.146], [3.856, 7.819, 24.564], [6.838, 2.416, 18.55], [0.361, 1.317, 26.145], [0.361, 10.344, 24.756], [5.765, 10.498, 21.305], [6.654, 6.531, 19.795], [2.035, 8.94, 22.884], [10.528, 5.156, 17.411], [0.357, 2.568, 24.56], [8.629, 5.034, 15.075], [1.553, 3.041, 18.103], [0.471, 2.476, 22.374], [0.192, 4.462, 19.317], [9.111, 0.17, 26.57], [3.854, 2.568, 24.561], [3.246, 4.106, 17.945], [0.363, 5.096, 24.757], [2.112, 0.169, 26.571], [4.838, 1.751, 20.631], [5.608, 2.611, 26.516], [2.026, 3.838, 22.765], [7.242, 2.665, 22.458], [2.114, 5.418, 26.572], [3.861, 1.317, 26.145], [9.108, 2.611, 26.516], [3.861, 5.095, 24.757], [5.609, 7.861, 26.518], [9.111, 3.982, 25.044], [2.242, 4.78, 19.621], [7.362, 1.318, 26.143], [3.86, 10.344, 24.757], [5.663, 9.095, 22.951], [6.964, 4.98, 17.392], [5.61, 9.232, 25.046], [1.904, 10.116, 21.228], [7.356, 2.571, 24.56], [2.18, 6.421, 22.861], [4.071, 2.492, 22.346], [9.112, 5.42, 26.57], [7.308, 8.954, 20.948], [7.362, 5.097, 24.754], [5.527, 6.647, 22.352], [8.216, 1.225, 14.764], [5.596, 1.329, 18.162], [1.738, 0.818, 19.446], [6.997, 1.243, 13.598], [2.377, 1.334, 22.2], [2.574, 7.989, 17.602], [6.731, 4.94, 19.297], [0.182, 2.835, 20.431], [2.275, 8.72, 19.121], [5.648, 3.767, 22.987], [8.909, 6.479, 22.34], [0.405, 1.413, 18.448], [7.985, 2.595, 15.859], [5.895, 0.865, 16.576], [0.065, 9.616, 15.363], [9.7, 0.354, 19.218], [2.532, 5.423, 21.381], [8.644, 4.803, 19.092], [5.632, 1.236, 22.902], [9.096, 8.974, 22.917], [4.064, 2.198, 17.983], [0.759, 2.742, 12.096], [3.02, 6.297, 17.749], [9.656, 2.689, 17.998], [1.701, 8.667, 13.85], [0.669, 0.662, 16.96], [3.933, 4.404, 21.372], [3.717, 4.415, 15.988], [6.124, 4.504, 15.302], [3.9, 9.533, 21.175]]}, "run_times": ["melt and quench of 2 cells with the learned potential PET-MAD, 64 runs (174 atoms): 2,402 to 5,936 s each on 4 vCPUs (AMD EPYC, Intel Xeon).", "r²SCAN relaxation, 128 runs (174 atoms): 200 to 1,229 s each on 16 vCPUs (AMD EPYC, Intel Xeon).", "HSE06 single point, 3 runs (174 atoms): 1,116 to 1,695 s each on 16 vCPUs (Intel Xeon)."]}